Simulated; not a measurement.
{"material": "amorphous C₉₀Si₁₀ at 2.062 g/cm³", "nominal_atomic_percent": {"C": 90.0, "Si": 10.0}, "how_its_cells_were_made": "Learned potentials (NEPs) cooled 6 melts of about 100 atoms (starting temperature 4100 to 4700 K) at 38 to 650 K/ps, at the stated density. Of several coolings of each, the amorphous one of lowest energy was annealed by the learned potential PET-MAD. The amorphous ones were 4 from NEP89. VASP, in r²SCAN+rVV10 without spin, then relaxed each glass's atoms at 0 K. Springs hindered gas molecules from forming while it was hot. The density is an input. So fast a quench leaves far more dangling bonds than a real film has, and the composition may really crystallise or unmix.", "cell": "Number 1 of 4. One cell's values scatter about the glass's.", "atoms_in_the_cell": {"C": 90, "Si": 10}, "structure": {"method": "A learned potential's quench, last relaxed in r²SCAN+rVV10 by our DFT code.", "cubic_cell_side_angstrom": 10.312, "positions_angstrom": {"C": [[8.91, 1.57, 1.8], [8.39, 8.54, 3.95], [6.66, 3.49, 1.42], [1.75, 5.74, 7.21], [5.61, 3.32, 7.17], [4.23, 3.02, 7.17], [9.83, 7.47, 5.75], [10.22, 7.89, 7.02], [0.78, 5.94, 8.35], [9.28, 6.12, 5.66], [5.88, 1.08, 7.96], [1.72, 7.66, 3.57], [8.62, 0.81, 8.92], [5.87, 10.05, 3.31], [3.64, 9.51, 5.0], [9.1, 9.47, 0.25], [5.43, 5.81, 7.03], [7.17, 8.26, 4.68], [1.27, 5.2, 5.78], [3.45, 0.23, 4.07], [2.25, 4.58, 9.95], [8.33, 3.6, 6.34], [1.37, 0.57, 5.42], [9.37, 2.63, 2.75], [2.15, 0.87, 4.24], [7.84, 5.35, 0.55], [8.97, 6.79, 9.24], [3.01, 6.66, 7.26], [1.46, 1.68, 3.2], [7.11, 10.23, 2.53], [2.38, 3.9, 0.9], [1.49, 9.66, 6.16], [0.02, 4.34, 1.37], [8.15, 9.02, 9.66], [6.59, 5.97, 0.39], [4.12, 5.79, 7.62], [9.0, 5.71, 10.15], [3.78, 6.75, 2.25], [7.9, 4.15, 1.38], [5.78, 6.98, 6.3], [2.69, 8.97, 5.9], [8.22, 9.24, 2.68], [3.59, 4.33, 2.92], [1.48, 3.27, 3.1], [3.39, 7.95, 6.73], [7.46, 4.74, 6.32], [0.01, 1.37, 7.35], [6.58, 7.22, 10.03], [2.28, 8.83, 0.38], [4.86, 8.84, 5.13], [1.27, 3.82, 1.74], [10.22, 5.04, 0.14], [2.54, 4.1, 3.8], [9.69, 8.15, 4.4], [7.68, 10.1, 8.87], [7.95, 2.42, 7.12], [0.25, 8.78, 2.16], [9.13, 3.83, 2.01], [5.4, 8.11, 9.88], [6.56, 2.23, 7.46], [4.35, 5.5, 2.44], [7.43, 1.17, 1.91], [0.56, 9.15, 7.21], [6.41, 2.14, 1.69], [5.33, 9.19, 8.96], [9.27, 9.11, 1.7], [9.87, 1.3, 0.86], [4.76, 7.91, 6.14], [8.98, 1.62, 7.76], [0.44, 8.24, 3.47], [10.13, 5.03, 5.56], [6.16, 4.63, 6.88], [7.0, 7.13, 5.59], [6.0, 9.04, 4.35], [7.9, 6.0, 5.79], [7.83, 7.64, 9.49], [6.33, 10.15, 8.45], [2.42, 9.73, 9.52], [3.68, 3.51, 1.61], [0.4, 1.53, 5.95], [10.3, 2.57, 5.15], [1.34, 9.31, 1.3], [9.58, 3.72, 5.68], [4.59, 0.48, 3.17], [2.7, 7.2, 3.0], [2.36, 4.64, 5.14], [0.28, 2.55, 3.65], [10.07, 6.9, 8.25], [0.99, 5.15, 9.57], [9.62, 0.41, 9.98]], "Si": [[5.29, 4.73, 1.02], [3.13, 1.1, 10.21], [4.56, 1.74, 1.74], [4.05, 1.42, 7.98], [3.65, 9.46, 8.17], [3.14, 4.42, 6.81], [3.83, 5.41, 9.49], [1.29, 0.97, 1.41], [3.74, 7.49, 0.45], [0.7, 0.03, 8.61]]}}, "density": {"method": "It's an input.", "g_per_cm3": 2.06}, "pressure": {"method": "The static pressure at that density, in r²SCAN+rVV10 by our DFT code.", "known_error": "It was within 1.5 GPa of VASP's in 19 films. It depends on the quench, and isn't a prediction of a deposited film's stress.", "gpa": -4.6}, "thermal_conductivity": {"method": "Calculated by the harmonic theory of Allen and Feldman, in r²SCAN+rVV10 without spin, by our plane-wave PAW DFT code. That relaxed the cell's atoms again at its volume, to 0.003 eV/Å, and found its force constants by perturbation theory, at 500 eV and the k-point (¼, ¼, ¼). They were interpolated to 4×4×4 wavevectors. The long-ranged forces of the Born charges are left out in this cell, where the filled and empty levels at that k-point, which may be a defect's, lie within 0.5 eV, and the levels there are smeared by 0.05 eV. A mode's diffusivity sums its couplings to the others by the heat flux, and we gave that sum's delta function a Gaussian's standard deviation of 2.4 meV, which is four spacings of the lower half of the modes. The modes have Bose–Einstein statistics, and the structure is frozen at every temperature. Anharmonicity, the long free paths of sound waves, any electrons' heat and a film's interfaces are left out.", "known_error": "It failed its check, and can read far too low. For 17 films of silicon nitride, silicon and carbon at room temperature, it gave a median 0.7 of the measured value, and 0.4 to 1.0 for eight in ten. It told them apart no better than one constant does. Hydrogenated silicon came out at a third of the measured value, and a bulk diamond-like carbon at under a tenth. Three carbon films read 0.8 to 1.5 at room temperature, and 0.4 to 0.9 at 100 K.", "cautions": ["Some of these results are doubtful; see the notes after them."], "at_300_k_w_per_m_k": 1.57, "along_x_y_and_z_at_300_k_w_per_m_k": [1.84, 1.62, 1.23], "by_temperature_w_per_m_k": {"100 K": 0.483, "150 K": 0.817, "200 K": 1.11, "250 K": 1.36, "300 K": 1.57, "400 K": 1.86, "500 K": 2.06, "600 K": 2.19}, "notes_on_the_results": {"cautions": ["In this cell, halving or doubling the Gaussian changes the value at 100 K by 16%."]}}, "notes_on_the_results": {"remarks": ["2 of the 6 melts ended with crystallites or stacked layers, and are left out."]}, "run_times": ["r²SCAN+rVV10 relaxation, perturbation theory and Allen–Feldman sums in our DFT code (100 atoms): 451 s on 16 vCPUs (AMD EPYC)."]}